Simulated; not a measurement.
{"formula": "InAl3P4", "space_group": "P-43m", "property": "point defect", "of": {"defect": "P on Al's site"}, "method": {"name": "r²SCAN supercell at one k-point, searched from several starting structures in PBEsol, corrected for its size, and set against HSE06's band edges, with the energies of the states that are stable or nearly so from a larger supercell of 96 atoms", "program": "VASP 6.6.1, with our DFT code for the band edges and the permittivity, and pydefect 0.10.1 for the correction", "known_error": "This sort of defect wasn't checked systematically, but donors' levels deeper than 0.1 eV were 0.4 eV from measured ones on average, and anion vacancies' 0.6 eV; formation energies were 0.5 eV off for Schottky and Frenkel pairs, nearly all in halides, and a like calculation of neutral oxygen vacancies was 0.8 eV off; those tests had no larger supercell."}, "notes": ["The remaining notes are on the crystal's structure and ground state.", "The gap in r²SCAN is typically 20 to 30% too narrow, by our tests."], "caution": "Some of these results are doubtful; see the notes after them.", "structure": {"cell": {"a": 5.58}, "sites": [["In", "1a", 0, 0, 0], ["Al", "3c", 0, 0.5, 0.5], ["P", "4e", 0.261, 0.261, 0.261]], "relaxed_in": "r²SCAN", "starting_structure": "an ordered model of a disordered alloy, made by putting other elements into a structure from the Materials Project or the Crystallography Open Database and relaxing it with the learned potential PET-OMat"}, "values": {"host_band_gap_eV": 2.41, "stable_charges": [2, 1, 0, -1], "transition_levels": [{"charges": "+2/+1", "above_valence_band_eV": 1.16, "below_conduction_band_eV": 1.24}, {"charges": "+1/0", "above_valence_band_eV": 1.51, "below_conduction_band_eV": 0.9}, {"charges": "0/-1", "above_valence_band_eV": 2.05, "below_conduction_band_eV": 0.36}], "formation_energy_with_fermi_level_at_valence_band_top_eV": {"+2": -0.59, "+1": 0.57, "0": 2.08, "-1": 4.13, "-2": 6.64}, "formation_energy_with_fermi_level_in_mid_gap_eV": 1.78, "growth_for_these_energies": {"favours_the_defect": "most", "chemical_potentials_from_elements_at_0_K_eV": {"P": 0.0, "Al": -1.49}, "in_equilibrium_with": ["the phases into which the crystal would decompose, in its place", "elemental P", "solid InP from the Materials Project"]}, "opposite_growth": {"chemical_potentials_from_elements_at_0_K_eV": {"P": -0.76, "Al": -0.74}, "in_equilibrium_with": ["the phases into which the crystal would decompose, in its place", "elemental In", "solid AlP from the Materials Project"], "adds_to_formation_energy_eV": 1.51}, "unpaired_electrons": {"+2": 0, "+1": 1, "0": 0, "-1": 1}, "capture_of_a_carrier": {"charge_before": 2, "captures": "electron", "zero_phonon_line_eV": 1.24, "relaxation_energy_eV": 0.27, "mean_phonon_energy_meV": 40, "huang_rhys_factor": 6.7, "classical_barrier_to_nonradiative_capture_eV": 0.89, "emission_peak_if_radiative_eV": 0.98, "emission_width_at_300_K_eV": 0.3}}, "ground_state": {"method": "r²SCAN", "program": "our DFT code", "energy_above_hull_meV_per_atom": 12, "magnetic_order": "none"}, "notes_on_the_results": {"notes": ["Charges from +2 to −2 were calculated, in a supercell of 48 atoms whose images lie 9.7 Å apart. There, at one mean-value k-point, away from Γ, VASP relaxed 15 defect structures with PBEsol, and then, with r²SCAN, the best at each charge that the defect held. A relaxation stops, often at its first step in the second functional, once it is predicted to gain under 4 meV more in the first or 8 meV in the second, and that gain is counted. One that runs out of steps may have up to 50 meV left. The size correction (after Kumagai and Oba) uses a static permittivity of 10.2.", "Aligned by the mean electrostatic potential, HSE06's valence-band top lies 0.30 eV below r²SCAN's, and its conduction-band bottom 0.05 eV above r²SCAN's, whose gap is 2.06 eV with the supercell's settings. Unless it is said below, a deep level stays put while those edges move, so its depth changes by that edge's shift.", "With r²SCAN, VASP also relaxed the states that are stable or nearly so in a larger supercell, of 96 atoms whose images lie 13.7 Å apart, and corrected them likewise. That changed their energies by +0.03 eV at +2, −0.02 eV at +1, −0.04 eV at 0, −0.04 eV at −1 and −0.03 eV at −2. The results include those changes, while the structures, the relaxation that follows a capture and any other state's energy are the first cell's. Counting from the valence-band top, the first cell alone gave (+2/+1) at 1.21 eV; (+1/0) at 1.53 eV; (0/−1) at 2.05 eV.", "At a charge of +2, it has 4 P at 2.25 Å, where Al had 4 P at 2.38 Å. At a charge of +1, with one unpaired electron and 83% of the atoms' spin on five P, it has 4 P at 2.33 Å, where Al had 4 P at 2.38 Å. At a charge of 0, it has 4 P at 2.41 to 2.47 Å, where Al had 4 P at 2.38 Å. At a charge of −1, with one unpaired electron and 67% of the atoms' spin on two P, it has 3 P at 2.24 to 2.51 Å, where Al had 4 P at 2.38 Å, and lies 1.1 Å off the site.", "These energies put the crystal 12 meV per atom above its competing phases of other formulas, which is within the functional's error, so it is taken as level with them, which narrows the chemical potentials' range or fixes them.", "At a charge of +2 the defect can capture an electron from the conduction-band bottom, which frees 1.24 eV. The atoms then move, by 1.4 amu^½ Å in mass-weighted distance, and give 0.27 eV to phonons, so the emission peaks at 0.98 eV. Of that relaxation, 0.04 eV is the correction for the cell's size, mostly for the ions' polarisation beyond it. The motion and its forces are only those within the cell. By the forces that set off that motion, the phonons' mean energy is 40 meV, and so the Huang–Rhys factor is 6.7. That makes the band 0.24 eV wide at half its height in the cold, and 0.30 eV at 300 K. The two states' parabolas cross 0.89 eV up, which is the classical barrier to capture without light. Any error in HSE06's gap passes into these energies. Stiff modes rule the phonons' mean energy, so the Huang–Rhys factor is a lower bound. In our tests in GaN, this method's emission peaks were 0.15 to 0.9 eV too low.", "With the Fermi level less than 0.30 eV above the valence-band top its energy is below zero, so it would form until it had pushed the Fermi level back.", "Only the nearest neighbours are listed, so longer bonds may be left out. HSE06 often makes so wide a gap too narrow, by a few tenths of an eV or, in the widest, by over 2 eV, so levels may lie further from one edge or both than is given, and one just inside the true gap may be missed. The edges' error also passes into the formation energies of charged states, and of those with a shallow or localised carrier."]}, "run_times": {"this_property": ["Our DFT code, r²SCAN single point (8 atoms, 54 k-points): 6 s on 4 vCPUs (AMD EPYC).", "Our DFT code, HSE06 single point (8 atoms, 54 k-points): 10 s on 16 vCPUs (AMD EPYC).", "Our DFT code, r²SCAN single point with band energies (8 atoms, 108 k-points, bands at 4 k-points): 5 s on 4 vCPUs (AMD EPYC).", "Our DFT code, r²SCAN DFPT Γ-point phonons, permittivity and Born charges with their ground state (8 atoms, 5×5×5 k-mesh, 5×5×5 k-mesh for the density and further k-points of its own for the field's response): 13 s on 16 vCPUs (AMD EPYC).", "pydefect, finite-size charge corrections, 21 runs: 2 to 3 s each on 4 vCPUs, summing to 50 s.", "Its runs, timed or not, include those on the perfect crystal, and any on an element, but not those behind its hull of competing phases."]}}